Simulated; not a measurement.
{"formula": "Sr3CrSb2O9", "space_group": "P-3m1", "property": "orbital make-up of the electronic states", "method": {"name": "r²SCAN+U (U = 1 eV on Cr), with Löwdin's projections of the states", "program": "our DFT code", "known_error": "In our tests on eleven compounds of Cr to Ni, VASP's U, which acts on other orbitals than our DFT code's, gave the d states 1 to 9 points more of the valence edge, in one made the lowest empty state another band's, and moved the d states' centre up by up to 0.4 eV and the anion's p down by up to 0.6 in the five where those were compared, while another choice of orbitals often changes a share by 10 to 60% of itself."}, "notes": ["Our DFT code projects the states on free atoms' orbitals, made orthogonal by Löwdin's method, and our own script averages over energy, so counts and shares are approximate.", "A shell's centre is the mean energy of the middle 80% of its filled states, over all its element's atoms, and its marks are the means around their 10% and 90% points. Its count includes its share of the bonds, so a formally empty shell has one too.", "What a shell has below the lowest energy that is counted, as in the 2s bands of N, O and F, is left out, so its count can be short.", "Energies are from the Fermi level, and states are counted down to −12 eV, or −17 for Sb 5s. A shell may have gaps between its marks, so its centre is a mean and needn't be a level. Weight in a distant band can pull a mark far out, and the centre too.", "The U lowers the filled states of the shell that it acts on and raises the empty ones, so these figures depend on its size.", "Densities of states are of both spins, and are converged to about 5%, except beside narrow peaks and in dips. Those at the Fermi level are averaged over about 0.1 eV, so beside a steep edge they take in its tail.", "The rest of the states lies in shells that aren't named, such as most elements' outer s, or in no orbital, as between the atoms. Most metals' empty p shells aren't projected on, so their neighbours' counts and shares take in part of that weight.", "The empty d shell of Sr is projected on for the shares, and not for the counts.", "The d shell of Sr is wide enough to take in part of the neighbours' states, so its weight at the Fermi level can be too high.", "These states are calculated without spin–orbit coupling, which would split Sb 5p.", "The remaining notes are on the crystal's structure and ground state.", "r²SCAN+U can choose the wrong magnetic order, or give one to a crystal that really has none."], "caution": "The crystal's structure or ground state is in some doubt; see the notes after the results.", "values": {"filled_shells": {"Cr 3d": {"electrons_per_atom": 4.1, "centre_eV": -3.92, "lower_mark_eV": -6.9, "upper_mark_eV": -1.8}, "Sb 5s": {"electrons_per_atom": 0.8, "centre_eV": -9.61, "lower_mark_eV": -12.4, "upper_mark_eV": -0.4}, "Sb 5p": {"electrons_per_atom": 1.1, "centre_eV": -7.72, "lower_mark_eV": -9.0, "upper_mark_eV": -5.2}, "O 2p": {"electrons_per_atom": 5.1, "centre_eV": -5.23, "lower_mark_eV": -8.0, "upper_mark_eV": -3.6}}, "states_at_the_fermi_level_per_eV_per_atom": 0.075, "mean_states_per_eV_per_atom_in_ranges_from_the_fermi_level": {"−1.5 to 0 eV": 0.044, "−0.3 to 0 eV": 0.083, "0 to 0.3 eV": 0.077, "0 to 1.5 eV": 0.097}, "shares_at_the_fermi_level_percent": {"Sb 5s": 29, "Cr 3d": 26, "O 2p": 26, "Sb 5p": 4, "the rest": 14}, "states_at_the_fermi_level_per_eV_per_atom_of_its_element": {"Sr 4d": 0.001, "Cr 3d": 0.29, "Sb 5s": 0.17, "Sb 5p": 0.025, "O 2p": 0.032}}, "structure": {"cell": {"a": 5.681, "c": 6.974}, "sites": [["Sr", "1a", 0, 0, 0], ["Sr", "2d", "1/3", "2/3", 0.3426], ["Cr", "1b", 0, 0, 0.5], ["Sb", "2d", "1/3", "2/3", 0.8247], ["O", "3e", 0.5, 0, 0], ["O", "6i", 0.1665, 0.8335, 0.6667]], "relaxed_in": "r²SCAN+U (U = 1 eV on Cr)", "starting_structure": "a calculated one from the Alexandria database"}, "ground_state": {"method": "r²SCAN+U", "program": "our DFT code", "energy_above_hull_meV_per_atom": 93, "magnetic_order": "ferromagnetic"}, "notes_on_the_results": {"notes": ["Within 1.5 eV of the Fermi level the density of states, per eV and atom and averaged over about 0.1 eV, is highest (0.15) at the upper end of that range. Unaveraged, it is under 0.002, as in a gap or a very light band, from about −2.03 to −1.33 eV.", "The remaining notes are on the crystal's structure and ground state.", "The electrons with a U may settle in several states, and this is the lowest that a search found in this cell.", "The ground state's Fermi level lies about 1.4 eV above a gap of about 0.6 eV, with 1 electron between them for every 15 atoms.", "The crystal comes out as a metal with its U, which suits insulators: a U favours moments, and an order of charges or orbitals that would open a gap can be missed."]}, "run_times": {"this_property": ["Our DFT code, r²SCAN+U single point with density of states, 2 runs (15 atoms, 245 k-points, 1,960-point k-mesh for the density of states, spin-polarised): 50 to 63 s each on 16 vCPUs (Intel Xeon).", "Of these, the runs added for the analysis of the shells (methods run: r²SCAN+U) used 13 vCPU-minutes.", "Of these, the runs added for the analysis of the Fermi level (methods run: r²SCAN+U) used 17 vCPU-minutes.", "A calculation may also rest on runs that weren't added for it."]}}